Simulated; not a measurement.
{"formula": "AgBi2Cl8", "space_group": "P-1", "property": "magnetic ordering temperature, exchange couplings and magnons", "method": {"name": "r²SCAN+rVV10 fit to collinear orders' energies, with a classical Monte Carlo", "program": "Our DFT code and UppASD 6.0.2", "known_error": "Our tests had too few crystals with such spins to give its error."}, "notes": ["The couplings are from the energies of collinear orders, with the relaxed crystal held. 14 runs were made, in cells of up to 22 atoms. The k-meshes have 32 to 40 points.", "The magnons are from linear spin-wave theory without anisotropy.", "The Curie–Weiss temperature is much rougher than an ordering temperature, and can have the wrong sign where couplings compete.", "A coupling's neighbours are the number of such pairs that an atom of its first site has, on average.", "With the same couplings, quantum spins S would have mean-field and Curie–Weiss temperatures (S + 1)/S times as large as these classical ones.", "The values leave out spin–orbit coupling.", "The remaining notes are on the crystal's structure and ground state.", "Without a U, the gap in r²SCAN+rVV10 of a compound with moments on an open d shell can be several times too narrow.", "r²SCAN+rVV10 can choose the wrong magnetic order, or give one to a crystal that really has none."], "caution": "Some of these results are doubtful; see the notes after them.", "structure": {"cell": {"a": 6.954, "b": 7.314, "c": 10.954, "alpha": 53.19, "beta": 50.09, "gamma": 56.97}, "sites": [["Ag", "1a", 0, 0, 0], ["Bi", "2i", 0.1248, 0.0025, 0.6231], ["Cl", "2i", 0.1075, 0.2644, 0.3037], ["Cl", "2i", 0.2756, 0.8034, 0.1343], ["Cl", "2i", 0.2135, 0.6921, 0.8909], ["Cl", "2i", 0.408, 0.2547, 0.5456]], "relaxed_in": "r²SCAN+rVV10", "starting_structure": "a calculated one from the Alexandria database"}, "values": {"neel_temperature_K": null, "mean_field_temperature_K": 96, "curie_weiss_temperature_K": -94, "model_keeps_the_order": true, "magnon_bandwidth_meV": 50, "fastest_magnon_speed_km_per_s": 51, "slowest_magnon_speed_km_per_s": 1.8, "mean_spins_with_what_they_induce_μB": {"Ag": 1.0}, "chief_couplings": [{"pair": "Ag–Ag", "distance_Å": 6.81, "neighbours": 2, "spins": "opposed", "J_meV": -12.3}, {"pair": "Ag–Ag", "distance_Å": 6.95, "neighbours": 2, "spins": "opposed", "J_meV": 0.03}, {"pair": "Ag–Ag", "distance_Å": 7.31, "neighbours": 2, "spins": "parallel", "J_meV": 0.05}, {"pair": "Ag–Ag", "distance_Å": 8.4, "neighbours": 2, "spins": "parallel", "J_meV": 0.05}, {"pair": "Ag–Ag", "distance_Å": 8.8, "neighbours": 2, "spins": "opposed", "J_meV": 0.02}]}, "ground_state": {"method": "r²SCAN+rVV10", "program": "our DFT code", "energy_above_hull_meV_per_atom": 58, "magnetic_order": "antiferromagnetic"}, "repeats": [{"of": "a fit to the energies of spin orders", "report": ["Where the record gives no value, any figure that this repeat has for it isn't a value either.", "Exchange couplings from the energies of collinear orders, by VASP with r²SCAN+rVV10, with the relaxed crystal held. 14 runs were made, in cells of up to 22 atoms. The k-meshes have 18 to 24 points.", "They are fitted to E = −Σ J e·e over pairs of unit vectors, so a positive J favours parallel spins. There are 6 couplings, out to 9.1 Å, which take in those of longer bonds. Of those, 1 is too small to tell from none, and taken as none. The fit misses the energies by 0.02 meV per spin, over a range of 24. The spins are Ag 1.0 μB, by the orders' net moments. Divalent silver is like divalent copper, for which KCuF₃ came out over four times too warm, and it has hardly been tested here.", "The chief couplings in meV, each with the first atom's number of such neighbours and how their spins lie: Ag–Ag −12.1 (2 at 6.81 Å, opposed), +0.03 (2 at 6.95 Å, opposed), +0.04 (2 at 7.31 Å, parallel), +0.05 (2 at 8.40 Å, parallel), +0.02 (2 at 8.80 Å, opposed).", "All of one atom's couplings add up to: Ag +24.4 meV. In such a sum each counts as positive where it favours this order. In the model, parallel spins lie 24 meV per spin above this order, with the structure held. A ground state's lead needn't agree, since there parallel spins relax a structure of their own.", "In the model this order is stable against every small turn, so no spiral, canting or other order lies lower.", "In a classical Monte Carlo (UppASD) it orders at 8.7 K, against 94 K in mean field. Its couplings of over a twentieth of the strongest join the spins only into chains. The Monte Carlo's figure then rests on what little holds the order together, and on the shape of the sample that was simulated, so it doesn't count as a value. The real temperature would also depend on the anisotropy, which is left out. The Curie–Weiss temperature is −93 K for these classical spins, and would be (S + 1)/S times that for quantum spins S with the same magnons.", "Magnons, by UppASD's linear spin-wave theory without anisotropy: their band is 49 meV wide, and long waves travel at 50 km/s in the fastest direction and 1.6 in the slowest."], "run_times": {"this_calculation": ["UppASD, classical Heisenberg Monte Carlo temperature scan with the model's ground state and spin waves (2 spins and 10 couplings per cell, supercells of some thousands of spins): 19 s on 16 vCPUs (Intel Xeon)."]}}], "notes_on_the_results": {"notes": ["They are fitted to E = −Σ J e·e over pairs of unit vectors, so a positive J favours parallel spins. There are 6 couplings, out to 9.1 Å, which take in those of longer bonds. Of the couplings, 1 is too small to tell from none, and taken as none. The fit misses the energies by 0.01 meV per spin, where those energies span 25 meV per spin. Divalent silver is like divalent copper, for which KCuF₃ came out over four times too warm, and it has hardly been tested here.", "All of one atom's couplings add up to: Ag +24.8 meV. In such a sum each counts as positive where it favours this order. In the model, parallel spins lie 25 meV per spin above this order, with the structure held.", "In the model this order is stable against every small turn, so no spiral, canting or other order lies lower.", "In a classical Monte Carlo (UppASD) it orders at 8.8 K, against 96 K in mean field. Its couplings of over a twentieth of the strongest join the spins only into chains. The Monte Carlo's figure then rests on what little holds the order together, and on the shape of the sample that was simulated, so it isn't given as a value. Whether and where the real crystal orders would also depend on quantum fluctuations and on the anisotropy, which is left out.", "The remaining notes are on the crystal's structure and ground state.", "The crystal's relaxation moved far from the starting structure."]}, "run_times": {"this_property": ["Our DFT code, r²SCAN+rVV10 single point, 14 runs (22 atoms, spin-polarised): from 16 s (32 k-points) to 46 s (36 k-points) on 16 vCPUs (Intel Xeon), summing to 6.7 min.", "UppASD, classical Heisenberg Monte Carlo temperature scan with the model's ground state and spin waves (2 spins and 10 couplings per cell, supercells of some thousands of spins): 20 s on 16 vCPUs (Intel Xeon).", "Together these used 1.9 vCPU-hours."]}}